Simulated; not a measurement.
{"formula": "Ni3Pd13", "space_group": "Amm2", "property": "magnetic ground state among collinear orders", "method": {"name": "r²SCAN", "program": "dft", "known_error": "On metals of V to Ni other than oxides and halides in our tests, it told rightly whether a magnet has a net moment or is an antiferromagnet in 82 of 96, made strong magnets' net moments 14% too large on average, and gave moments to 13 of 22 that have no magnetic order. Its competing phases and elements may have used any of our builds. Put on one zero, their energies agreed within 0.13 meV per atom in nine of ten, but about one magnetic run in fifty ended in another state."}, "notes": ["The moments are spins alone, and a site's is that within a sphere whose radius is about 0.4 of its atom's shortest bond.", "A label such as Ni1 counts that element's sites, in the structure's order.", "Moments that are too large can reverse the polarisation's sign, as they do in iron.", "In our tests r²SCAN made most magnetic metals' net moments too large, a few by over half. A weak moment can be several times too large, and even a large one may not be real."], "caution": "Some of these results are doubtful; see the notes after them.", "values": {"magnetic_order": "ferromagnetic", "kind_of_order_is_decided_in_this_method": false, "net_moment_μB_per_formula_unit": 7.3, "magnetisation_T": 0.37, "site_moments_μB": {"Ni1": 1.24, "Ni2": 1.22, "Pd1": 0.32, "Pd2": 0.32, "Pd3": 0.27, "Pd4": 0.23, "Pd5": [0.37, 0.31], "Pd6": [0.35, 0.3], "Pd7": 0.33}, "spin_polarisation_at_fermi_level_percent": -57, "list_of_orders_from_another_structure_or_filling": [{"order": "parallel spins with another filling of the orbitals", "energy_meV_per_magnetic_atom": -39}, {"order": "spins opposed in none of the Ni1–Ni2 pairs at 2.71 Å, none of the Ni2–Ni2 pairs at 3.83 Å and half of the Ni1–Ni2 pairs at 4.72 Å", "energy_meV_per_magnetic_atom": -4.9}, {"order": "parallel spins", "energy_meV_per_magnetic_atom": 0}, {"order": "spins opposed in all of the Ni1–Ni2 pairs at 2.71 Å, none of the Ni2–Ni2 pairs at 3.83 Å and all of the Ni1–Ni2 pairs at 4.72 Å", "energy_meV_per_magnetic_atom": 5.1}]}, "structure": {"cell": {"a": 7.674, "b": 7.687, "c": 7.782}, "sites": [["Ni", "2a", 0, 0, 0], ["Ni", "4c", 0.2509, 0, 0.2506], ["Pd", "2a", 0, 0, 0.4959], ["Pd", "2b", 0.5, 0, 0.0039], ["Pd", "2b", 0.5, 0, 0.4985], ["Pd", "4c", 0.2442, 0, 0.7506], ["Pd", "4d", 0, 0.2372, 0.246], ["Pd", "4e", 0.5, 0.2449, 0.2509], ["Pd", "8f", 0.2454, 0.2448, 1.0004]], "relaxed_in": "r²SCAN", "starting_structure": "a calculated one from the Alexandria database"}, "ground_state": {"method": "r²SCAN", "program": "dft", "energy_above_hull_meV_per_atom": 20}, "notes_on_the_results": {"notes": ["Opposed spins lay about as low or lower in the rougher runs, and that order may not have been relaxed in the structure by which parallel spins then gained, so the kind of order isn't decided.", "By their coarse meshes of k-points, the list's energies can be several meV off.", "The runs in the list of orders had another structure, spin state or filling of the orbitals than the ground state, so their energies don't measure the coupling of its spins.", "The polarisation is averaged over about 0.1 eV, and is negative since it favours the minority spin.", "This is the lowest state found from 17 collinear starts. The list's distances and energies, per Ni, are from rougher runs with fewer k-points, on the structure to which parallel spins first relaxed. With the two compared states relaxed and with the full k-points, the best other state lies 49 meV per Ni higher. The list leaves out further states, from +17.1 up.", "Parallel spins gain 67 meV per Ni by a distortion that changes the crystal's symmetry, to which an opposed order led.", "A distortion to a lower symmetry shifts atoms by up to 0.03 Å, which is averaged out in the structure that is given.", "Another order, which lay 5.1 meV per Ni above parallel spins in the rougher runs, has no final run on this state's structure. So their lead may be smaller."]}}